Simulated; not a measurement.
{"material": "amorphous Hf₅₅Zr₂₀Ti₁₅Al₁₀ oxide", "family": "amorphous high-κ oxides", "design": {"base": "Hf", "second": "Ti", "second_percent": 15, "third": "Zr", "third_percent": 20, "fourth": "Al", "fourth_percent": 10, "nitrogen": 0}, "nominal_atomic_percent": {"Al": 3.39, "Hf": 18.64, "O": 66.1, "Ti": 5.08, "Zr": 6.78}, "method": "One cell of this glass, which learned potentials quenched from the melt and DFT then relaxed. One cell's values scatter about the glass's. Springs kept the hot anions from pairing. So fast a quench leaves more disorder than a real glass has, and the composition may really crystallise or unmix. VASP then calculated the cells in r²SCAN+rVV10 at one k-point, without spin. A cell counts as relaxed if no force is over 0.15 eV/Å. A learned potential proposes how the ions follow a strain or a field, and directions in which it slides are pinned. That can leave one cell's modulus a fifth too high. The moduli are Voigt's averages, an upper bound. Neighbours are counted within 1.32 times the cation's usual distance to its three nearest anions, and their means are over the cations. The mean bond length averages each kind of bond's median. The formation energy is from the elements' crystals and molecules, whose runs had their own cutoff and k-meshes, with no correction. The electrons' responses are plain r²SCAN's. The spectrum is of independent electrons on a finer mesh, with the empty bands raised by HSE06's shift. Tauc's line is fitted where α is 30,000 to 200,000 per cm, and no gap is given where it ends well below the cells' lowest transitions. The index is at 633 nm, from ε∞ in a finite field, with that spectrum's dispersion.", "check_against_measurements": {"summary": "Against measurements on dense films and bulk glasses of oxides and oxynitrides, this method's mean error, and its root-mean-square error in a change, were: density 1% low and 5% (45 cases); Young's modulus 18% low and 21% (29 cases); index 1% high and 3% (34 cases); dielectric constant κ 3% low and 37% (76 cases); Tauc gap 13% low and 23% (31 cases, and 1 with no value). Over amorphous materials of all sorts, they were 1% high and 2% for 50 bond lengths, and 1% high and 13% for 53 coordination numbers. No formation energy or thermal conductivity was compared.", "properties": {"density": {"bar": "met", "least_change_taken_as_resolved": "12%"}, "Young's modulus": {"bar": "missed, with an error in a change of 21% (23% among films), against a bar of 11% and 64% for predicting no change", "least_change_taken_as_resolved": "26%"}, "refractive index": {"bar": "missed, with an error in a change of 4.1% among films, against a bar of 3.5% and 19% for predicting no change", "least_change_taken_as_resolved": "7%"}, "dielectric constant κ": {"bar": "missed, with an error in a change of 37% (45% among films), against a bar of 15% and 90% for predicting no change", "least_change_taken_as_resolved": "57%"}, "Tauc gap": {"bar": "missed, with an error in a change of 23%, against a bar of 9% and 39% for predicting no change", "least_change_taken_as_resolved": "26%"}, "mean bond length": {"bar": "missed, with an error in a change of 2.7% among films, against a bar of 2% and 22% for predicting no change", "least_change_taken_as_resolved": "4%"}, "mean coordination number": {"bar": "missed, with an error in a change of 13% (15% among films), against a bar of 10% and 69% for predicting no change", "least_change_taken_as_resolved": "17%"}}}, "atoms_in_the_cell": {"Al": 2, "Hf": 19, "O": 67, "Ti": 6, "Zr": 7}, "density_g_per_cm3": 7.455, "youngs_modulus_gpa": 129.74, "mean_coordination": 6.294, "mean_bond_length_angstrom": 2.082, "formation_energy_ev_per_atom": -3.606, "static_dielectric_constant": 19.96, "refractive_index": 2.156, "tauc_gap_ev": 4.469, "bulk_modulus_gpa": 113.189, "shear_modulus_gpa": 49.558, "electronic_dielectric_constant": 4.488, "hse06_gap_between_levels_at_gamma_ev": 3.973, "failures": [], "structure_from_the_learned_potential": {"cubic_cell_side_angstrom": 10.696, "positions_angstrom": {"Al": [[10.48, 3.189, 7.26], [2.258, 4.313, 6.036]], "Hf": [[8.56, 8.37, 6.878], [7.118, 5.121, 4.385], [3.181, 8.22, 10.108], [7.811, 4.61, 7.405], [8.611, 0.813, 7.798], [8.125, 9.041, 3.758], [4.971, 2.935, 6.243], [5.247, 7.38, 6.339], [7.559, 1.867, 4.167], [1.926, 6.389, 2.525], [5.931, 10.093, 9.31], [6.813, 6.961, 9.734], [4.445, 4.953, 9.034], [1.059, 6.576, 8.315], [1.153, 1.926, 1.701], [8.725, 0.816, 0.807], [10.176, 4.492, 2.803], [0.426, 9.231, 1.819], [9.594, 3.906, 10.115]], "O": [[8.902, 3.089, 8.285], [10.13, 2.726, 1.049], [4.116, 0.553, 2.404], [9.035, 5.035, 1.111], [6.717, 10.583, 3.771], [0.102, 0.317, 0.768], [3.45, 3.639, 4.93], [10.616, 7.167, 2.014], [9.904, 1.664, 6.524], [1.956, 9.379, 0.419], [6.663, 8.434, 5.31], [5.392, 5.77, 5.226], [8.235, 3.57, 3.141], [10.204, 7.224, 7.197], [7.596, 3.598, 5.637], [10.292, 8.527, 10.586], [2.301, 1.677, 0.015], [1.803, 10.568, 5.457], [1.253, 2.892, 6.251], [6.817, 8.206, 2.557], [6.463, 5.357, 2.473], [5.869, 3.991, 7.73], [3.896, 9.768, 9.03], [0.674, 3.347, 8.85], [3.449, 8.161, 6.249], [9.186, 9.823, 2.25], [10.575, 5.797, 9.783], [4.318, 10.471, 5.145], [7.304, 8.547, 8.581], [0.845, 5.58, 4.161], [7.982, 7.372, 0.526], [8.022, 10.25, 6.212], [7.24, 1.626, 2.103], [9.068, 5.707, 4.13], [5.401, 9.575, 7.23], [3.201, 7.045, 1.083], [0.449, 2.813, 3.512], [8.03, 5.421, 9.259], [5.443, 5.722, 10.686], [4.035, 3.132, 9.846], [1.502, 5.811, 6.521], [5.723, 3.243, 4.115], [2.882, 6.254, 9.239], [7.818, 2.917, 0.034], [1.286, 0.315, 2.974], [7.281, 10.243, 0.305], [1.766, 8.403, 3.183], [7.688, 6.385, 6.471], [9.844, 4.713, 6.563], [1.627, 8.464, 8.628], [4.44, 8.726, 2.743], [9.474, 0.863, 9.606], [5.26, 3.266, 1.519], [3.875, 1.508, 7.208], [1.101, 4.816, 1.644], [5.364, 6.624, 8.19], [2.962, 2.801, 2.264], [6.784, 0.916, 8.498], [5.057, 0.602, 0.136], [9.279, 0.921, 4.167], [3.8, 5.602, 2.983], [9.45, 8.09, 4.972], [5.314, 8.38, 0.101], [3.306, 4.046, 7.49], [6.351, 1.456, 5.859], [1.688, 0.473, 8.26], [9.747, 9.735, 7.953]], "Ti": [[10.322, 6.213, 5.5], [4.069, 1.978, 0.752], [9.665, 6.844, 0.459], [6.089, 10.31, 5.715], [7.121, 3.568, 1.552], [4.206, 3.82, 3.166]], "Zr": [[0.398, 10.098, 9.478], [3.197, 10.074, 7.01], [2.483, 2.307, 8.634], [3.035, 9.981, 3.657], [5.755, 10.12, 1.86], [5.198, 6.915, 1.842], [0.435, 1.308, 4.917]]}}, "structure_relaxed_by_dft": {"cubic_cell_side_angstrom": 10.663, "positions_angstrom": {"Al": [[10.418, 3.191, 7.201], [2.221, 4.288, 5.971]], "Hf": [[8.521, 8.36, 6.851], [7.152, 5.166, 4.396], [3.183, 8.172, 10.073], [7.776, 4.626, 7.402], [8.548, 0.853, 7.738], [8.175, 9.249, 3.839], [4.952, 2.953, 6.23], [5.217, 7.382, 6.29], [7.569, 1.896, 4.228], [1.972, 6.335, 2.506], [5.896, 10.057, 9.306], [6.772, 6.947, 9.7], [4.421, 4.939, 9.013], [1.035, 6.553, 8.303], [1.17, 1.877, 1.688], [8.711, 0.797, 0.786], [10.186, 4.459, 2.792], [0.423, 9.158, 1.798], [9.586, 3.869, 10.078]], "O": [[8.854, 3.082, 8.243], [10.117, 2.691, 1.039], [4.041, 0.496, 2.394], [9.008, 4.972, 1.124], [6.618, 0.012, 3.809], [0.112, 0.287, 0.737], [3.431, 3.604, 4.895], [10.622, 7.08, 1.952], [9.723, 1.764, 6.359], [1.914, 9.291, 0.4], [6.635, 8.457, 5.307], [5.381, 5.724, 5.229], [8.244, 3.576, 3.19], [10.169, 7.223, 7.172], [7.567, 3.631, 5.637], [10.194, 8.46, 10.491], [2.301, 1.642, 10.663], [1.755, 10.504, 5.458], [1.239, 2.845, 6.242], [6.823, 8.336, 2.615], [6.491, 5.365, 2.494], [5.854, 3.99, 7.734], [3.861, 9.758, 9.03], [0.647, 3.343, 8.797], [3.428, 8.184, 6.086], [9.163, 9.747, 2.17], [10.541, 5.759, 9.772], [4.279, 10.554, 5.156], [7.281, 8.527, 8.547], [0.915, 5.494, 4.163], [7.868, 7.279, 0.611], [7.994, 10.23, 6.141], [7.318, 1.636, 2.127], [9.113, 5.714, 4.12], [5.337, 9.526, 7.221], [3.244, 7.027, 1.092], [0.411, 2.733, 3.502], [8.042, 5.451, 9.235], [5.431, 5.688, 10.644], [4.003, 3.133, 9.818], [1.5, 5.792, 6.518], [5.725, 3.155, 4.118], [2.849, 6.224, 9.224], [7.795, 2.908, 0.018], [1.265, 0.254, 2.961], [7.25, 10.216, 0.307], [1.741, 8.32, 3.178], [7.667, 6.378, 6.404], [9.811, 4.736, 6.557], [1.642, 8.443, 8.566], [4.426, 8.666, 2.794], [9.447, 0.892, 9.543], [5.293, 3.236, 1.525], [3.863, 1.51, 7.211], [1.141, 4.74, 1.631], [5.319, 6.625, 8.151], [2.971, 2.779, 2.241], [6.755, 0.906, 8.488], [5.049, 0.605, 0.155], [9.206, 0.685, 4.123], [3.842, 5.552, 2.951], [9.43, 8.112, 4.946], [5.312, 8.354, 0.09], [3.304, 4.045, 7.428], [6.395, 1.491, 5.953], [1.644, 0.485, 8.216], [9.697, 9.747, 7.878]], "Ti": [[10.328, 6.222, 5.487], [4.06, 1.984, 0.736], [9.578, 6.804, 0.451], [6.018, 10.334, 5.732], [7.151, 3.558, 1.558], [4.229, 3.776, 3.157]], "Zr": [[0.376, 10.056, 9.428], [3.159, 10.049, 7.013], [2.462, 2.307, 8.589], [3.016, 9.89, 3.685], [5.746, 10.105, 1.906], [5.263, 6.934, 1.855], [0.395, 1.228, 4.883]]}}, "run_times": ["melt and quench on the learned potential PET-MAD-S 1.6 (with VASP's single points, to correct its pressure), 6 runs (98 to 103 atoms): 3,125 to 3,872 s each on 4 vCPUs (Intel Xeon).", "r²SCAN+rVV10 relaxation in VASP, 6 runs (98 to 103 atoms): 633 to 1,067 s each on 16 vCPUs (AMD EPYC).", "r²SCAN response to a field in VASP, 4 runs (101 to 103 atoms): 1,475 to 3,921 s each on 16 vCPUs (AMD EPYC).", "r²SCAN+rVV10 force constants in VASP, 4 runs (101 to 103 atoms): 771 to 2,013 s each on 16 vCPUs (AMD EPYC).", "r²SCAN+rVV10 elastic constants in VASP, 6 runs (98 to 103 atoms): 1,030 to 4,637 s each on 16 vCPUs (AMD EPYC, Intel Xeon).", "HSE06 levels in VASP, 4 runs (101 to 103 atoms): 250 to 510 s each on 16 vCPUs (AMD EPYC).", "r²SCAN optical spectrum in VASP, 4 runs (101 to 103 atoms): 1,307 to 1,828 s each on 16 vCPUs (AMD EPYC, Intel Xeon)."]}